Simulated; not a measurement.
{"formula": "La2CuTi3O10", "space_group": "I-4m2", "property": "Bader charges", "method": {"name": "r²SCAN+U (U = 3 eV on Cu and 1.4 eV on Ti), with Bader's analysis of the density", "program": "our DFT code", "known_error": "In our tests on over 100 crystals, our DFT code's and VASP's mean charges of an element differed by 0.01 e in the median, and by about 0.3 e at most, in perchlorates, where our DFT code's match a calculation with all the electrons."}, "notes": ["Sites are numbered by element in the order of the structure's list, and are given only where an element's atoms differ by 0.05 e or more.", "A Bader charge is not an oxidation state: in a salt it's usually smaller, and in an alloy it also counts how the atoms share the space.", "Our own script averages the atoms' charges, and gives any maximum of the density on a bond between two like atoms of a non-metal or metalloid to those atoms.", "The remaining notes are on the crystal's structure and ground state.", "In our tests on ten oxides and oxychlorides of divalent Cu, the gap in r²SCAN with a U missed measured ones by 0.4 eV on average, and was from 1.0 too narrow to 0.4 too wide.", "r²SCAN+U can choose the wrong magnetic order, or give one to a crystal that really has none."], "values": {"mean_charges_e": {"La": 2.17, "Cu": 1.25, "Ti": 2.37, "O": -1.27}, "charges_of_unlike_sites_e": {"O1": -1.35, "O2": -1.11, "O3": -1.32, "O4": -1.29, "O5": -1.28}, "mean_basin_volumes_Å3": {"La": 17.2, "Cu": 10.6, "Ti": 6.8, "O": 12.7}}, "structure": {"cell": {"a": 3.836, "c": 26.202}, "sites": [["La", "4e", 0, 0, 0.4175], ["Cu", "2c", 0, 0.5, 0.25], ["Ti", "2a", 0, 0, 0], ["Ti", "4e", 0, 0, 0.1613], ["O", "4e", 0, 0, 0.0739], ["O", "4e", 0, 0, 0.2296], ["O", "4f", 0, 0.5, 0.0008], ["O", "4f", 0, 0.5, 0.147], ["O", "4f", 0, 0.5, 0.6434]], "relaxed_in": "r²SCAN+U (U = 3 eV on Cu and 1.4 eV on Ti)", "starting_structure": "a calculated one from the Materials Project"}, "ground_state": {"method": "r²SCAN+U", "program": "our DFT code", "energy_above_hull_meV_per_atom": 56, "magnetic_order": "antiferromagnetic"}, "run_times": {"this_property": ["Our DFT code, r²SCAN+U single point with Bader charges (32 atoms, 100 k-points, spin-polarised): 62 s on 16 vCPUs (AMD EPYC)."]}}